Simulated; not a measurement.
{"material": "amorphous Al₉₄Hf₆ oxide", "family": "amorphous high-κ oxides", "design": {"base": "Al", "second": "Hf", "second_percent": 6, "third": null, "third_percent": 0, "fourth": null, "fourth_percent": 0, "nitrogen": 0}, "nominal_atomic_percent": {"Al": 37.15, "Hf": 2.37, "O": 60.47}, "method": "The learned potential PET-MAD-S 1.6 cooled 6 melts of about 100 atoms (starting temperature 3000 to 3400 K) at 66 to 75 K/ps, with its pressure corrected to DFT's, to 45% of their starting temperature, and then to 300 K in a few ps. r²SCAN+rVV10 then relaxed each glass's atoms and volume at 0 K. Springs kept the hot anions from pairing. So fast a quench leaves more disorder than a real glass has, and the composition may really crystallise or unmix. VASP then calculated the cells in r²SCAN+rVV10 at one k-point, without spin. A cell counts as relaxed if no force is over 0.15 eV/Å. A learned potential proposes how the ions follow a strain or a field, and directions in which it slides are pinned. That can leave one cell's modulus a fifth too high. The moduli are Voigt's averages, an upper bound. Neighbours are counted within 1.32 times the cation's usual distance to its three nearest anions, and their means are over the cations. The mean bond length averages each kind of bond's median. The formation energy is from the elements' crystals and molecules, whose runs had their own cutoff and k-meshes, with no correction. The electrons' responses are plain r²SCAN's. The spectrum is of independent electrons on a finer mesh, with the empty bands raised by HSE06's shift. Tauc's line is fitted where α is 30,000 to 200,000 per cm, and no gap is given where it ends well below the cells' lowest transitions. The index is at 633 nm, from ε∞ in a finite field, with that spectrum's dispersion.", "check_against_measurements": {"summary": "Against measurements on dense films and bulk glasses of oxides and oxynitrides, this method's mean error, and its root-mean-square error in a change, were: density 1% low and 5% (45 cases); Young's modulus 18% low and 21% (29 cases); index 1% high and 3% (34 cases); dielectric constant κ 3% low and 37% (76 cases); Tauc gap 13% low and 23% (31 cases, and 1 with no value). Over amorphous materials of all sorts, they were 1% high and 2% for 50 bond lengths, and 1% high and 13% for 53 coordination numbers. No formation energy or thermal conductivity was compared.", "properties": {"density": {"bar": "met", "least_change_taken_as_resolved": "12%"}, "Young's modulus": {"bar": "missed, with an error in a change of 21% (23% among films), against a bar of 11% and 64% for predicting no change", "least_change_taken_as_resolved": "26%"}, "refractive index": {"bar": "missed, with an error in a change of 4.1% among films, against a bar of 3.5% and 19% for predicting no change", "least_change_taken_as_resolved": "7%"}, "dielectric constant κ": {"bar": "missed, with an error in a change of 37% (45% among films), against a bar of 15% and 90% for predicting no change", "least_change_taken_as_resolved": "57%"}, "Tauc gap": {"bar": "missed, with an error in a change of 23%, against a bar of 9% and 39% for predicting no change", "least_change_taken_as_resolved": "26%"}, "mean bond length": {"bar": "missed, with an error in a change of 2.7% among films, against a bar of 2% and 22% for predicting no change", "least_change_taken_as_resolved": "4%"}, "mean coordination number": {"bar": "missed, with an error in a change of 13% (15% among films), against a bar of 10% and 69% for predicting no change", "least_change_taken_as_resolved": "17%"}}}, "density_g_per_cm3": {"mean": 3.71, "standard_error": 0.039, "cells": 6}, "youngs_modulus_gpa": {"mean": 168.801, "standard_error": 7.101, "cells": 6}, "refractive_index": {"mean": 1.709, "standard_error": 0.004, "cells": 4}, "static_dielectric_constant": {"mean": 8.977, "standard_error": 0.54, "cells": 4}, "tauc_gap_ev": {"mean": 5.867, "standard_error": 0.056, "cells": 4}, "mean_coordination": {"mean": 4.723, "standard_error": 0.045, "cells": 6}, "mean_bond_length_angstrom": {"mean": 1.836, "standard_error": 0.003, "cells": 6}, "formation_energy_ev_per_atom": {"mean": -3.258, "standard_error": 0.005, "cells": 6}, "reuss_lower_bound_on_youngs_modulus_gpa": 156.675, "neighbours": {"Al": {"O": {"number": 4.625, "median_distance_angstrom": 1.813}}, "Hf": {"O": {"number": 6.286, "median_distance_angstrom": 2.106}}, "O": {"Al": {"number": 2.846, "median_distance_angstrom": 1.813}, "Hf": {"number": 0.242, "median_distance_angstrom": 2.106}}}, "spectrum": {"note": "Near and below the gap it includes the defect states that so fast a quench leaves.", "photon_energy_ev": [4.9, 5.4, 5.9, 6.4, 6.9, 7.4, 7.9, 8.4, 8.9], "epsilon_2": [0.0, 0.001, 0.032, 0.13, 0.326, 0.608, 0.993, 1.228, 1.421]}, "notes_on_the_results": {"remarks": ["HSE06's highest filled and lowest empty levels at Γ, which may be a defect's, lie 5.14, 5.49, 5.39, 5.62 eV apart in the cells. It puts the six levels on each side of the gap 1.19 eV further apart, on average, than r²SCAN does.", "Tauc's line is fitted to the cells' mean r²SCAN spectrum of independent electrons, raised by that much, where α is 30,000 to 200,000 cm⁻¹. α first reaches 10,000 cm⁻¹ at 6.10 eV and 100,000 cm⁻¹ at 7.35 eV.", "The cells' own indices are 1.700, 1.719, 1.703, 1.713, and those cells' mean density is 3.682 g/cm³."]}, "run_times": ["melt and quench on the learned potential PET-MAD-S 1.6 (with VASP's single points, to correct its pressure), 6 runs (99 to 101 atoms): 2,658 to 8,806 s each on 4 vCPUs (AMD EPYC, Intel Xeon).", "r²SCAN+rVV10 relaxation in VASP, 6 runs (99 to 101 atoms): 248 to 369 s each on 16 vCPUs (AMD EPYC, Intel Xeon).", "r²SCAN response to a field in VASP, 4 runs (99 to 101 atoms): 515 to 837 s each on 16 vCPUs (AMD EPYC, Intel Xeon).", "r²SCAN+rVV10 force constants in VASP, 4 runs (99 to 101 atoms): 408 to 792 s each on 16 vCPUs (AMD EPYC).", "r²SCAN+rVV10 elastic constants in VASP, 6 runs (99 to 101 atoms): 553 to 937 s each on 16 vCPUs (AMD EPYC, Intel Xeon).", "HSE06 levels in VASP, 4 runs (99 to 101 atoms): 108 to 135 s each on 16 vCPUs (AMD EPYC).", "r²SCAN optical spectrum in VASP, 4 runs (99 to 101 atoms): 299 to 476 s each on 16 vCPUs (AMD EPYC, Intel Xeon)."]}